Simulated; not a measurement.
{"formula": "Rb4IBr2Cl", "space_group": "Imma", "property": "Bader charges", "method": {"name": "r²SCAN+rVV10, with Bader's analysis of the density", "program": "our DFT code", "known_error": "In our tests on over 100 crystals, our DFT code's and VASP's mean charges of an element differed by 0.01 e in the median, and by about 0.3 e at most, in perchlorates, where our DFT code's match a calculation with all the electrons."}, "notes": ["A Bader charge is not an oxidation state: in a salt it's usually smaller, and in an alloy it also counts how the atoms share the space.", "Our own script averages the atoms' charges, and gives any maximum of the density on a bond between two like atoms of a non-metal or metalloid to those atoms.", "The values leave out spin–orbit coupling.", "The remaining notes are on the crystal's structure and ground state.", "The gap of a halide in r²SCAN+rVV10 is typically 25 to 35% too narrow, by our tests.", "With spin–orbit coupling a gap in r²SCAN+rVV10 is usually too narrow, so it needn't be nearer the real one than the gap without."], "structure": {"cell": {"a": 9.761, "b": 9.76, "c": 13.805}, "sites": [["Rb", "8h", 0, 0.0121, 0.7456], ["Rb", "8i", 0.2422, 0.25, 0.5058], ["I", "4c", 0.25, 0.25, 0.25], ["Br", "4a", 0, 0, 0], ["Br", "4d", 0.25, 0.25, 0.75], ["Cl", "4b", 0, 0, 0.5]], "relaxed_in": "r²SCAN+rVV10", "starting_structure": "a calculated one from the Alexandria database"}, "values": {"mean_charges_e": {"Rb": 0.84, "I": -0.8, "Br": -0.84, "Cl": -0.87}, "mean_basin_volumes_Å3": {"Rb": 29.9, "I": 59.8, "Br": 49.4, "Cl": 43.6}}, "ground_state": {"method": "r²SCAN+rVV10", "program": "our DFT code", "energy_above_hull_meV_per_atom": 20, "magnetic_order": "none"}, "notes_on_the_results": {"notes": ["The basins leave out 2% of the cell, where the density is under 0.001 electrons per bohr³."]}, "run_times": {"this_property": ["Our DFT code, r²SCAN+rVV10 single point with Bader charges (16 atoms, 72 k-points): 8 s on 16 vCPUs (AMD EPYC)."]}}